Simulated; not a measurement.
{"formula": "MgGa5", "space_group": "P-62m", "property": "electric field gradients and quadrupole couplings", "method": {"name": "r²SCAN", "program": "dft", "known_error": "In our tests on 74 crystals, 83 quadrupole couplings of various elements lay typically 10% from the measured ones, and within 25% four times in five, though small ones can be far off."}, "notes": ["The gradients are for atoms at rest. Vzz is the tensor's principal value of largest size. A coupling is the size of eQVzz/h, for the isotope's tabulated quadrupole moment Q (Stone, IAEA, INDC(NDS)-0833, 2021). A site's number counts its element's sites in the structure's order."], "caution": "Some of these results are doubtful; see the notes after them.", "structure": {"cell": {"a": 5.108, "c": 4.829}, "sites": [["Mg", "1a", 0, 0, 0], ["Ga", "2c", "1/3", "2/3", 0], ["Ga", "3g", 0.3391, 0, 0.5]], "relaxed_in": "r²SCAN", "starting_structure": "a calculated one from the Materials Project"}, "values": {"sites": {"Mg": {"Vzz_1e21_V_per_m2": 0.19, "asymmetry": 0.0, "isotope": "25Mg", "quadrupole_coupling_size_MHz": 0.913, "highest_NQR_line_MHz": 0.274}, "Ga1": {"Vzz_1e21_V_per_m2": 1.4, "asymmetry": 0.0, "Vzz_axis": "along c", "isotope": "69Ga", "quadrupole_coupling_size_MHz": 5.8, "highest_NQR_line_MHz": 2.9}, "Ga2": {"Vzz_1e21_V_per_m2": -1.01, "asymmetry": 0.55, "Vzz_axis": "along c", "isotope": "69Ga", "quadrupole_coupling_size_MHz": 4.17, "highest_NQR_line_MHz": 2.19}}}, "ground_state": {"method": "r²SCAN", "program": "dft", "energy_above_hull_meV_per_atom": 148, "magnetic_order": "none"}, "notes_on_the_results": {"notes": ["At Ga2, a coarser mesh of k-points changes the gradient by 13%.", "By Löwdin's projections, Ga1's p orbital along the axis of Vzz holds 0.59 electrons, and the two across it 0.71 each on average; Ga2's p orbital along the axis of Vzz holds 0.70 electrons, and the two across it 0.62 each on average. These counts move charge from anions to cations, so they compare only between sites with like neighbours, and to about 0.03 electron. In our tests an imbalance of under 0.2 electron followed the gradient poorly.", "At Mg, a coarser mesh of k-points may change the gradient by up to a quarter, or by 0.04 × 10²¹ V/m² where it is small.", "The remaining notes are on the crystal's structure and ground state.", "Another structure of this formula, one from the Materials Project in space group C2/m, lies 41 meV per atom below the crystal."]}, "run_times": {"this_property": ["r²SCAN single point with electric field gradients, 2 runs (6 atoms): 15 s (13×13×13 k-mesh) and 74 s (4,352 k-points) on 4 vCPUs.", "r²SCAN single point (6 atoms, 1,100 k-points): 13 s on 4 vCPUs (AMD EPYC).", "Together these used 6.8 vCPU-minutes."]}}